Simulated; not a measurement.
{"formula": "MgCdTe2", "space_group": "Pmc2_1", "property": "barrier to an ion's migration", "of": {"ion": "Mg", "charge": 2, "mechanism": "vacancy", "path": "the easiest"}, "method": {"name": "HSE06 in a supercell, on paths from nudged elastic bands in the learned potential PET-MAD", "program": "The DFT code, with UPET 0.3.1 and ASE 3.30 for the paths", "known_error": "In our tests on 21 barriers of charged defects in insulators, nearly all of them vacancies, HSE06 missed the measured one by 0.16 eV on average and was too low in 17, where r²SCAN missed by 0.13 eV."}, "notes": ["The barrier is the least energy, above the lowest form of one isolated vacancy, at which the hops that were found join into an endless path. The energy to make the vacancy, its binding to other defects, and zero-point motion are left out.", "The potential's own figures and the size corrections come from structures that the learned potential PET-MAD relaxed and DFT didn't. The potential was trained on r²SCAN, and has no notion of charge.", "Each energy has its own size correction, for the strain between the defect and its periodic copies, which the potential finds in a cell of 288 atoms.", "HSE06 samples the supercell's whole zone with one special k-point.", "The search follows a limited number of forms and hops, and can miss a lower path.", "Fixed settings of the search for hops, unless a run says otherwise: BFGS relaxes the defect's forms to 0.015 eV/Å or for 150 steps, whichever comes first. Each hop is first relaxed halfway along, in up to 5 of the roomiest ways past the atoms in between. Only hops that may bear on a barrier, and a few more, get a band, by one of those ways. Another way gets one only if its middle lies below that band's top, so a lower way can be missed. A band starts with 5 to 9 images between its ends, and has springs of 1 eV/Å² and the improved tangent. FIRE moves it to 0.3 eV/Å or for 25 steps, and then, with its top image climbing and looser limits for the others, to 0.04 eV/Å or for 80 steps. A band that passes a resting place is split there. A top image that hasn't settled is then moved on its own, by BFGS. A hop is given up if its ends relax to other places, if over 0.12 eV/Å is left on its top image, or if an atom jumps over 2.2 Å between images. In a larger cell BFGS relaxes each form and saddle to 0.01 eV/Å or for 110 steps, with a saddle kept from moving along its unstable mode, or along its band if none is found. It counts as lost there if its fastest atom's distance to one of its 4 nearest neighbours changes by over 0.3 Å. Any band still running 120 minutes into the search is stopped, and so is any relaxation at 180 minutes.", "Fixed settings of the denser bands in PET-MAD: up to 12 hops that still have no saddle, and may decide the easiest path or the barrier that was asked for, get such bands from two starts, and keep the lower. Those have 7 to 35 images between their ends, whatever number the run has set, and springs of 5 eV/Å². FIRE moves them whole for up to 250 steps, and only then do their top images climb, by BFGS. They are given up 220 minutes into the search, and in this potential the search's other two limits on time are 180 minutes longer than usual.", "Fixed settings of DFT's correction of a hop: it takes up to 10 quasi-Newton steps, which start from the potential's force constants and move no atom over 0.2 Å. They end once the next is predicted to change the energy by under 0.02 eV, or 0.06 after the last that is allowed, and that change is added. A saddle whose first forces reach 0.15 eV/Å (rms) is also tested by a step off it, if any step is left. HSE06 takes its own such steps after the semilocal functional's, from that one's geometry and force constants wherever it has settled the cell.", "The values leave out spin–orbit coupling.", "The remaining notes are on the crystal's structure and ground state.", "The gap in r²SCAN+rVV10 is typically 20 to 30% too narrow, by our tests.", "With spin–orbit coupling a gap in r²SCAN+rVV10 is usually too narrow, so it needn't be nearer the real one than the gap without."], "structure": {"cell": {"a": 4.588, "b": 7.908, "c": 7.498}, "sites": [["Mg", "2a", 0, 0.1665, 0], ["Cd", "2b", 0.5, 0.3332, 0.4986], ["Te", "2a", 0, 0.1639, 0.6283], ["Te", "2b", 0.5, 0.3293, 0.1211]], "relaxed_in": "r²SCAN+rVV10", "starting_structure": "a calculated one from the Alexandria database"}, "values": {"barrier_eV": 0.88, "path_crosses_the_crystal": "along a", "hops_calculated_in_DFT": [{"between": "two Mg sites", "length_Å": 4.59, "direction": "along a", "saddle_above_the_lowest_form_eV": 0.88}], "neighbours_of_the_moving_ion": {"at_the_limiting_saddle": "5 Te at 2.69 to 3.11 Å and 2 Cd at 3.42 to 3.85 Å", "nearest_other_atom_there": "Te at 3.85 Å", "nearest_Te_there_had_they_not_moved": "2.53 to 3.33 Å", "nearest_Te_when_it_is_on_its_lattice_site": "4 at 2.78 Å"}, "size_correction_in_the_barrier_eV": -0.07, "by_the_learned_potential_alone": {"barrier_eV": 0.95, "energies_along_the_limiting_hop_without_size_correction_eV": [0.0, 0.17, 0.55, 0.84, 0.97, 1.02, 0.97, 0.83, 0.54, 0.18, 0.0], "limiting_hop_bows_by_Å": 1.0}}, "ground_state": {"method": "r²SCAN+rVV10", "program": "dft", "energy_above_hull_meV_per_atom": 4, "magnetic_order": "none"}, "notes_on_the_results": {"notes": ["The supercell has 48 atoms and repeats every 10.9 Å, with the crystal's lattice held. The vacancy is made by removing Mg²⁺, against a uniform background charge, so no polaron goes with it. The lattice is r²SCAN+rVV10's, and HSE06's own could give another barrier. Nothing is added to HSE06 for the dispersion forces that the ground state's method has. The potential has no notion of charge, so its own energies may be those of another charge.", "For comparison, r²SCAN+rVV10 by the DFT code puts the limiting saddle 0.85 eV above the same form of the vacancy, with the same correction for the cell's size, where HSE06 has 0.88. r²SCAN+rVV10's forces were already small for the vacancy, which it left as the potential had relaxed it.", "On the vacancy as the potential had relaxed it, HSE06 found forces of 0.07 eV/Å (rms), and took 1 step, which moved atoms by up to 0.10 Å. On the saddle as r²SCAN+rVV10 had relaxed it, HSE06 found forces of 0.02 eV/Å (rms), for which the change from relaxing, under 0.02 eV, was only estimated.", "Of 7 candidate hops, the potential has a finished band for each. With no correction for the cell's size, it has the limiting hop's top at 1.02 eV. The lowest hops that this calculation left to the potential are one of 4.58 Å in the bc plane, with its top at 1.28 eV; one of 6.48 Å, at 1.68 eV; one of 6.47 Å in the bc plane, at 2.05 eV.", "HSE06's barrier was sought only for the easiest path. In the semilocal functional, the easiest path takes 0.85 eV, and joining hops into one network in all three directions takes 1.98 eV without a size correction, by a calculation that rests partly on structures which only the potential relaxed. The 1.98 eV is by Mg's own sites alone, and a path by way of Cd's is probably lower.", "In the supercell the potential has 1.02 eV for the saddle that limits its own easiest path, and on the same structures, with no atom moved, a second potential, PET-OMat, has 0.86 eV."]}, "run_times": {"this_property": ["HSE06 single point, 4 runs: from 15 s (8 atoms, 24 k-points) to 70 s (47 atoms, 1 k-point, charged cell) on 16 vCPUs (AMD EPYC), summing to 3.6 min.", "r²SCAN+rVV10 single point, 2 runs: 8 s (8 atoms, 24 k-points) and 35 s (47 atoms, 1 k-point, charged cell) on 4 vCPUs (AMD EPYC).", "The learned potential PET-MAD, relaxations and nudged elastic bands for a vacancy's hops, then single points of the smaller cell in PET-OMat (47 atoms, at least 7 paths, minima and saddles relaxed again with 287 atoms): 6.7 min on 16 vCPUs (Intel Xeon).", "The learned potential PET-MAD, finite-difference Hessian to precondition DFT's steps, 2 runs (47 atoms): 37 to 38 s each on 4 vCPUs (AMD EPYC).", "r²SCAN+rVV10 single point, 2 runs (47 atoms, 1 k-point, charged cell): 36 to 51 s each on 4 vCPUs (AMD EPYC).", "Together these used 3.0 vCPU-hours."]}}